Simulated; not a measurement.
{"formula": "Hf2Ir", "space_group": "Fd-3m", "property": "Bader charges", "method": {"name": "r²SCAN, with Bader's analysis of the density", "program": "our DFT code", "known_error": "In our tests on over 100 crystals, our DFT code's and VASP's mean charges of an element differed by 0.01 e in the median, and by about 0.3 e at most, in perchlorates, where our DFT code's match a calculation with all the electrons."}, "notes": ["Sites are numbered by element in the order of the structure's list, and are given only where an element's atoms differ by 0.05 e or more.", "A Bader charge is not an oxidation state: in a salt it's usually smaller, and in an alloy it also counts how the atoms share the space.", "Our own script averages the atoms' charges, and gives any maximum of the density on a bond between two like atoms of a non-metal or metalloid to those atoms.", "Electrons between the atoms, as in an electride, count as an atom's unless the density has a maximum there.", "The values leave out spin–orbit coupling."], "caution": "The crystal's structure or ground state is in some doubt; see the notes after the results.", "structure": {"origin_choice": 2, "cell": {"a": 12.346}, "sites": [["Hf", "16c", 0, 0, 0], ["Hf", "48f", 0.4379, 0.125, 0.125], ["Ir", "32e", 0.2225, 0.2225, 0.2225]], "relaxed_in": "r²SCAN", "starting_structure": "a calculated one from the Materials Cloud three-dimensional crystals database, as copied in the data set Massive Atomic Diversity"}, "values": {"mean_charges_e": {"Hf": 1.29, "Ir": -2.59}, "charges_of_unlike_sites_e": {"Hf1": 1.54, "Hf2": 1.21}, "mean_basin_volumes_Å3": {"Hf": 15.9, "Ir": 27.1}}, "ground_state": {"method": "r²SCAN", "program": "our DFT code", "energy_above_hull_meV_per_atom": 42, "magnetic_order": "none"}, "notes_on_the_results": {"notes": ["The remaining notes are on the crystal's structure and ground state.", "The crystal lies 42 meV per atom above another structure of this formula, one from OQMD in space group Pnma."]}, "run_times": {"this_property": ["Our DFT code, r²SCAN single point with Bader charges (24 atoms, 6×6×6 k-mesh): 1.9 min on 4 vCPUs (AMD EPYC)."]}}